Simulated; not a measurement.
{"formula": "RbY5Se8", "space_group": "C2/m", "property": "Bader charges", "method": {"name": "r²SCAN+rVV10, with Bader's analysis of the density", "program": "our DFT code", "known_error": "In our tests on over 100 crystals, our DFT code's and VASP's mean charges of an element differed by 0.01 e in the median, and by about 0.3 e at most, in perchlorates, where our DFT code's match a calculation with all the electrons."}, "notes": ["Sites are numbered by element in the order of the structure's list, and are given only where an element's atoms differ by 0.05 e or more.", "A Bader charge is not an oxidation state: in a salt it's usually smaller, and in an alloy it also counts how the atoms share the space.", "Our own script averages the atoms' charges, and gives any maximum of the density on a bond between two like atoms of a non-metal or metalloid to those atoms.", "The remaining notes are on the crystal's structure and ground state.", "The gap in r²SCAN+rVV10 is typically 20 to 30% too narrow, by our tests."], "values": {"mean_charges_e": {"Rb": 0.87, "Y": 1.96, "Se": -1.33}, "charges_of_unlike_sites_e": {"Se1": -1.33, "Se2": -1.38, "Se3": -1.3, "Se4": -1.32}, "mean_basin_volumes_Å3": {"Rb": 33.1, "Y": 15.3, "Se": 38.6}}, "structure": {"cell": {"a": 21.11, "b": 4.123, "c": 9.898, "beta": 103.95}, "sites": [["Rb", "2a", 0, 0, 0], ["Y", "2d", 0, 0.5, 0.5], ["Y", "4i", 0.1549, 0, 0.4481], ["Y", "4i", 0.2021, 0, 0.8424], ["Se", "4i", 0.0776, 0, 0.6504], ["Se", "4i", 0.2717, 0, 0.3545], ["Se", "4i", 0.3321, 0, -0.0002], ["Se", "4i", 0.4202, 0, 0.6981]], "relaxed_in": "r²SCAN+rVV10", "starting_structure": "a calculated one from the Alexandria database"}, "ground_state": {"method": "r²SCAN+rVV10", "program": "our DFT code", "energy_above_hull_meV_per_atom": 19, "magnetic_order": "none"}, "run_times": {"this_property": ["Our DFT code, r²SCAN+rVV10 single point with Bader charges (14 atoms, 108 k-points): 22 s on 16 vCPUs (Intel Xeon)."]}}